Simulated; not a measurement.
{"formula": "Be2Ge2AsP3", "space_group": "C2", "property": "barrier to an ion's migration", "of": {"ion": "Be", "charge": 2, "mechanism": "interstitial", "path": "the easiest"}, "method": {"name": "r²SCAN in a supercell, on paths from nudged elastic bands in the learned potential PET-MAD", "program": "The DFT code, with UPET 0.3.1 and ASE 3.30 for the paths", "known_error": "For insulators' own interstitials we have compared only four barriers with measurements, and plain r²SCAN was 0.2 to 0.4 eV too low for F in three fluorites, and 0.06 for Ag in AgBr."}, "notes": ["The barrier is the least energy, above the lowest form of one isolated interstitial, at which the hops that were found join into an endless path. The energy to make the interstitial, its binding to other defects, and zero-point motion are left out.", "The potential's own values, the hops' lengths and the size corrections come from structures that the learned potential PET-MAD relaxed and DFT didn't. The potential was trained on r²SCAN, and has no notion of charge.", "Each energy has its own size correction, for the strain between the defect and its periodic copies, which the potential finds in a cell of 288 atoms.", "Fixed settings of the search for hops, unless a run says otherwise: BFGS relaxes the defect's forms to 0.015 eV/Å or for 150 steps, whichever comes first. A band starts with 5 to 9 images between its ends, and has springs of 1 eV/Å² and the improved tangent. FIRE moves it to 0.3 eV/Å or for 25 steps, and then, with its top image climbing and looser limits for the others, to 0.04 eV/Å or for 80 steps. A band that passes a resting place is split there. A top image that hasn't settled is then moved on its own, by BFGS. A hop is given up if its ends relax to other places, if over 0.12 eV/Å is left on its top image, or if an atom jumps over 2.2 Å between images. In a larger cell BFGS relaxes each form and saddle to 0.01 eV/Å or for 110 steps, with a saddle kept from moving along its band. Any band still running 120 minutes into the search is stopped, and so is any relaxation at 180 minutes.", "Fixed settings of DFT's correction of a hop: it takes up to 10 quasi-Newton steps, which start from the potential's force constants and move no atom over 0.2 Å. They end once the next is predicted to change the energy by under 0.02 eV, or 0.06 after the last that is allowed, and that change is added. A saddle whose first forces reach 0.15 eV/Å (rms) is also tested by a step off it."], "caution": "Some of these results are doubtful; see the notes after them.", "structure": {"cell": {"a": 11.728, "b": 5.24, "c": 5.245, "beta": 116.52}, "sites": [["Be", "4c", 0.1283, 0, 0.87], ["Ge", "4c", 0.1265, 0.5129, 0.3815], ["As", "2a", 0, 0.2268, 0], ["P", "2b", 0, 0.7833, 0.5], ["P", "4c", 0.25, 0.2571, 0.7737]], "relaxed_in": "r²SCAN", "starting_structure": "a calculated one from the Open Quantum Materials Database"}, "values": {"barrier_eV": 0.3, "path_crosses_the_crystal": "along b", "hops_calculated_in_DFT": [{"between": "form C and form C", "length_Å": 1.56, "direction": "in the ac plane", "saddle_above_the_lowest_form_eV": 0.18}, {"between": "form B and form C", "length_Å": 1.27, "saddle_above_the_lowest_form_eV": 0.19}, {"between": "form B and form E", "length_Å": 1.05, "saddle_above_the_lowest_form_eV": 0.23}, {"between": "form A and form D", "length_Å": 1.97, "saddle_above_the_lowest_form_eV": 0.29}, {"between": "form A and form D", "length_Å": 2.2, "saddle_above_the_lowest_form_eV": 0.3}, {"between": "form E and form F", "length_Å": 1.18, "saddle_above_the_lowest_form_eV": 0.31}, {"between": "form F and form F", "length_Å": 0.92, "direction": "along [1 0 −1]", "saddle_above_the_lowest_form_eV": 0.31}], "energy_above_the_lowest_form_eV": {"form A": 0.0, "form B": 0.06, "form C": 0.16, "form E": 0.23, "form D": 0.29, "form F": 0.31}, "neighbours_of_the_moving_ion": {"at_the_limiting_saddle": "1 P at 2.13 Å, 1 As at 2.39 Å and 2 Be at 2.10 to 2.18 Å", "nearest_other_atom_there": "P at 2.51 Å", "nearest_P_there_had_they_not_moved": "2.02 Å"}, "size_correction_in_the_barrier_eV": 0.03, "by_the_learned_potential_alone": {"barrier_eV": 0.31, "energies_along_the_limiting_hop_without_size_correction_eV": [0.0, 0.12, 0.18, 0.19, 0.24, 0.28, 0.23], "limiting_hop_bows_by_Å": 0.2}}, "ground_state": {"method": "r²SCAN", "program": "dft", "energy_above_hull_meV_per_atom": 4, "magnetic_order": "none"}, "notes_on_the_results": {"notes": ["The supercell has 48 atoms and repeats every 9.8 Å, with the crystal's lattice held. The interstitial is made by adding Be²⁺, against a uniform background charge, so no polaron goes with it.", "As the potential relaxes it, without DFT, the interstitial can rest in several forms. Form A is at (0.13, 0.52, 0.87), with 3 P at 2.23 Å and 1 As at 2.36 Å. Form B, which is 0.06 eV higher, is at (0.37, 0.50, 0.60), with 3 P at 2.22 to 2.26 Å and 1 As at 2.33 Å. Form C, which is 0.17 eV higher, is at (0.44, 0.63, 0.54), with 2 P at 2.09 to 2.17 Å and 1 As at 2.27 Å. Form D, which is 0.26 eV higher, is at (0.23, 0.20, 0.14), with 2 P at 2.13 to 2.29 Å, 1 As at 2.39 Å and 2 Be at 2.00 to 2.33 Å. Form E, which is 0.25 eV higher, is at (0.57, 0.40, 0.21), with 2 P at 2.14 Å and 1 As at 2.14 Å. Form F, which is 0.32 eV higher, is at (0.03, 0.82, 0.97), with 1 As at 2.23 Å, 2 P at 2.25 to 2.29 Å and 1 Be at 2.00 Å.", "On the potential's interstitial and saddle, r²SCAN found forces of 0.10 eV/Å (rms). Relaxing them in r²SCAN moved atoms by up to 0.07 Å. That took 1 step for the interstitial and 1 step for the saddle.", "Joining hops into one network in all three directions takes 0.48 eV, by a calculation that rests partly on structures which only the potential relaxed.", "In the supercell the potential has 0.28 eV for the saddle that limits its own easiest path, and on the same structures, with no atom moved, a second potential, PET-OMat, has 0.24 eV.", "The search follows a limited number of forms and hops, and can miss a lower path. Of 35 candidate hops, 22 were followed to a saddle, and 4 of those proved to be several hops in a row.", "The remaining notes are on the crystal's structure and ground state.", "At its size, the gap in r²SCAN is typically 20 to 40% too narrow, by our tests, and can be under half the real one."]}, "run_times": {"this_property": ["The learned potential PET-MAD, relaxations and nudged elastic bands for an interstitial's hops, then single points of the smaller cell in PET-OMat (49 atoms, at least 22 paths, minima and saddles relaxed again with 289 atoms): 28 min on 16 vCPUs (AMD EPYC).", "The learned potential PET-MAD, finite-difference Hessian to precondition DFT's steps, 13 runs (49 atoms): 29 to 76 s each on 4 vCPUs (AMD EPYC), summing to 10 min.", "r²SCAN single point, 27 runs (49 atoms, 1 k-point, charged cell): 13 to 66 s each on 4 vCPUs (Intel Xeon), summing to 13 min.", "Together these used 9.0 vCPU-hours."]}}